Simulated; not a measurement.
{"formula": "YNiB4", "space_group": "I4/mmm", "property": "surface energy and work function", "of": {"face": "(1 1 1)", "termination": "3 B, with 4 B at 0.20 Å beneath it as cut"}, "method": {"name": "r²SCAN on a slab", "program": "dft", "known_error": "In our r²SCAN tests, work functions were 0.2 eV too low on average and up to 0.7 (37 faces of 16 crystals), and five elements' mean surface energies within 21% of measurement; compounds' are untested."}, "notes": ["The slab has no spin, so any moment that Ni would take up at the face is left out.", "The surface stress is rough: in our test on one face of a metal, it went from 0.8 to 1.9 N/m with the mesh and the thickness.", "The cut breaks 30.0 Y–B (2.76 to 2.87 Å), 11.3 Ni–B (2.07 to 2.18 Å), 9.4 B–B (1.74 to 1.75 Å), 7.5 Y–Ni (2.95 to 3.04 Å), 1.9 Ni–Ni (2.42 Å) and 0.9 Y–Y (3.47 Å) bonds per nm², for the two new faces together.", "The slab is bare and stoichiometric. A learned potential (PET-OMat) chose its cut and starting positions, from which r²SCAN relaxed it. A reconstruction may have been missed, and no other thickness was tried."], "values": {"surface_energy_J_per_m2": 1.95, "work_function_eV": 4.19, "tensile_surface_stress_averaged_over_directions_N_per_m": 1.4, "outer_atoms_move_out_from_slab_middle_A": {"B": -0.18}}, "structure": {"cell": {"a": 7.511, "c": 8.508}, "sites": [["Y", "4d", 0, 0.5, 0.25], ["Y", "4e", 0, 0, 0.2962], ["Ni", "8i", 0.2274, 0, 0], ["B", "16l", 0.2237, 0.3881, 0], ["B", "16m", 0.233, 0.233, 0.1524]], "relaxed_in": "r²SCAN", "starting_structure": "a calculated one from the Materials Project", "slab": {"atoms": 120, "thickness_A": 11.3, "surface_cell": {"a": 10.62, "b": 11.35, "gamma": 62.1}}}, "ground_state": {"method": "r²SCAN", "program": "dft", "energy_above_hull_meV_per_atom": 0, "magnetic_order": "none"}, "run_times": {"this_property": ["The learned potential PET-OMat, first guess at the structure, which DFT may not use (24 atoms): 14 s on 4 vCPUs (AMD EPYC).", "The learned potential PET-OMat, screening and relaxations of candidate slabs, 4 runs: from 2.3 min (at most 112 atoms, 1 face) to 4.8 min (at most 200 atoms, 5 faces) on 16 vCPUs (AMD EPYC), summing to 15 min.", "r²SCAN relaxation in a fixed cell, 5 runs (cell with vacuum): from 44 s (48 atoms, 36 k-points, 7 steps) to 2.2 min (96 atoms, 18 k-points, 7 steps) on 16 vCPUs (AMD EPYC), summing to 7.8 min.", "r²SCAN single point, 9 runs: from 32 s (24 atoms, 768 k-points) to 2.2 min (24 atoms, 1,044 k-points) on 16 vCPUs (AMD EPYC), summing to 14 min.", "Together these used 9.6 vCPU-hours.", "These runs were for 5 cuts of its faces together."]}}